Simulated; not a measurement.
{"formula": "Fe2Zn", "space_group": "P-3m1", "property": "optical response and colour of a metal", "method": {"name": "r²SCAN", "program": "dft", "known_error": "In our tests on 21 metals, its reflectance near 633 nm missed the measured one by 4 percentage points in the median, but by 19 to 28 in copper, TiN and AuAl₂, and in an earlier test by 38 in VN."}, "notes": ["The spectrum is that of independent particles, without local fields or spin–orbit coupling. The free electrons' damping isn't calculated, but taken as 0.1 eV. The transitions between bands are smeared by 0.1 eV, and their lifetimes, which would smooth peaks and dips, are left out.", "A reflectance is a flat surface's at normal incidence, and the colour is that of its mirror reflection in daylight. They and ε are means over polarisations. The film is free-standing and has that mean ε, and the sunlight is AM1.5G. The sphere is far smaller than the wavelength, and a value for a range is a mean over photon energy.", "These are the figures of the magnetic order that is given, and can change much with that order. The plasma energy and colour can be far off if the moments are false.", "The lowest plasmon is taken as the first energy at which ε₁ rises through zero with an ε₂ under 2, or under 5 if that zero is sharp. The strongest peak of energy loss can lie far higher. Over 8 eV ε₁ often grazes zero, so the plasmon can be many eV wide, and another zero could have counted. Its energy hasn't been tested against measurement.", "The remaining notes are on the crystal's structure and ground state.", "r²SCAN puts the magnetic metals Cr, Fe and Co too low in energy beside many of their compounds, so one that has been made can seem unstable, most of all where that element is among its competing phases.", "r²SCAN can give a metal moments that are too large, or that the real one lacks, and can choose the wrong order."], "values": {"unscreened_plasma_energy_of_free_electrons_eV": 6.56, "least_unscreened_plasma_energy_over_polarisations_eV": 6.47, "polarisation_of_plasmon_and_onset": "none, as they are those of the mean ε", "lowest_plasmon_eV": 15.35, "interband_onset_eV": null, "reflectance_percent": {"450 nm": 54, "550 nm": 52, "633 nm": 53, "650 nm": 54}, "permittivity_at_633_nm": {"ε1": -1.5, "ε2": 17}, "interband_ε2": {"0.5 eV": 25, "0.75 eV": 15, "1 eV": 14, "1.25 eV": 15, "1.5 eV": 17, "2 eV": 16, "3 eV": 13, "5 eV": 5.6}, "plasmonic_quality_−ε1/ε2_at_633_nm": 0.09, "colour_CIELAB": {"L*": 77, "a*": 1, "b*": -2, "C*": 2}, "sunlight_absorbed_by_an_opaque_piece_percent": 38, "daylight_through_a_10_nm_film_percent": 26, "width_of_hyperbolic_range_eV": 0.0, "absorption_of_a_small_sphere_in_water_um2_per_um3": {"400 to 700 nm": 16, "700 to 1350 nm": 6.8}, "mean_interband_ε2_from_800_to_2500_nm": 16}, "structure": {"cell": {"a": 4.097, "c": 2.491}, "sites": [["Fe", "2d", "1/3", "2/3", 0.3612], ["Zn", "1a", 0, 0, 0]], "relaxed_in": "r²SCAN", "starting_structure": "a calculated one from the Alexandria database"}, "ground_state": {"method": "r²SCAN", "program": "dft", "energy_above_hull_meV_per_atom": 46, "magnetic_order": "ferromagnetic"}, "notes_on_the_results": {"notes": ["The free electrons' plasma energy is 6.56 eV (6.6 across c and 6.5 along c). The mean ε₁ first rises through zero at 5.14 eV, but with an ε₂ of 5.7 that is too damped to count as a plasmon. The lowest zero that is sharp, or has little loss, is the plasmon at 15.35 eV.", "Up to 8 eV, the mean ε₂ of the transitions between bands has a local peak of 18 at 1.6 eV. It is already over 1 at 0.3 eV, the lowest energy that is looked at, so no onset is given. A clear window, in which it stays under 1 just above the plasmon, is looked for only where the plasmon lies under 5 eV.", "At 633 nm, by axis, ε is −2.6 + 16i across c and 0.53 + 18i along c. Depending on the polarisation, it reflects 54% across c and 51% along c, a contrast of 2 points by the unrounded values.", "The absorption of a small sphere of it in water has no strong, clear peak between 0.5 and 5 eV, but rises to 72 μm² per μm³ by 5 eV. The sphere's plasmon needs ε₁ near −3.5 and a small ε₂.", "From 5.69 eV to 6.18 eV, ε₁ is negative for one polarisation and positive for another, and that is the widest of several such stretches. But to count as hyperbolic it has to be larger in size than ε₂ in both, and no such range is 0.05 eV wide. Within that stretch it comes nearest at 6.08 eV, where ε is −0.98 + 6.0i across c and 1.4 + 8.5i along c."]}, "run_times": {"this_property": ["r²SCAN single point with independent-particle optics (3 atoms, 6,561 k-points, 23 empty bands, spin-polarised): 28 min on 4 vCPUs (AMD EPYC)."]}}